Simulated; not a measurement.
{"formula": "RaFe2OS2", "space_group": "Pmmn", "property": "magnetic ground state among collinear orders", "method": {"name": "r²SCAN", "program": "dft", "known_error": "On insulators without a U in our tests, it told rightly whether a magnet has a net moment or is an antiferromagnet in 124 of 135, missed measured ordered moments by 0.4 μB on average, and gave an order to 9 of 22 that really have none."}, "notes": ["The moments are spins alone, and a site's is that within a sphere whose radius is about 0.4 of its atom's shortest bond.", "The values with spin–orbit coupling rest on a further run, with no atom moved and the spins started along c. All the others leave it out.", "Nearly all the compounds of Ra from which the hull is built are copies of like elements' compounds, so a missing competing phase is likelier than usual.", "r²SCAN puts the magnetic metals Cr, Fe and Co too low in energy beside many of their compounds, so this crystal's energy above the hull may be too high."], "caution": "Some of these results are doubtful; see the notes after them.", "values": {"magnetic_order": "antiferromagnetic", "kind_of_order_is_decided_in_this_method": true, "net_moment_μB_per_formula_unit": 0.0, "site_moments_μB": {"Fe": [2.9, -2.9], "S": [0.03, -0.03]}, "with_spin_orbit": {"sizes_of_spin_moments_μB": {"Fe": 2.9}}, "without_it_on_the_same_k_points": {"sizes_of_spin_moments_μB": {"Fe": 2.9}}, "list_of_orders": [{"order": "the ground state's order (spins opposed in all of the Fe–Fe pairs at 3.00 Å, all at 3.17 Å and all at 5.75 Å)", "energy_meV_per_magnetic_atom": -190}, {"order": "spins opposed in all of the Fe–Fe pairs at 3.00 Å, all at 3.17 Å and none at 5.75 Å", "energy_meV_per_magnetic_atom": -189}, {"order": "spins opposed in half of the Fe–Fe pairs at 3.00 Å, all at 3.17 Å and half at 5.75 Å", "energy_meV_per_magnetic_atom": -160}, {"order": "spins opposed in all of the Fe–Fe pairs at 3.00 Å, none at 3.17 Å and all at 5.75 Å", "energy_meV_per_magnetic_atom": -91}, {"order": "parallel spins", "energy_meV_per_magnetic_atom": 0}]}, "structure": {"origin_choice": 2, "cell": {"a": 4.057, "b": 9.608, "c": 6.614}, "sites": [["Ra", "2a", 0.25, 0.25, 0.0339], ["Fe", "4e", 0.25, 0.5848, 0.3875], ["O", "2b", 0.25, 0.75, 0.2423], ["S", "4e", 0.25, 0.53, 0.7268]], "relaxed_in": "r²SCAN", "starting_structure": "a guess, made by putting other elements into another crystal's structure, with its cell estimated from like compounds, by learned potentials and a fit to DFT's volumes"}, "ground_state": {"method": "r²SCAN", "program": "dft", "energy_above_hull_meV_per_atom": 41}, "notes_on_the_results": {"notes": ["By their coarse meshes of k-points, the list's energies can be several meV off.", "Spins are opposed in all of the Fe–Fe pairs at 3.00 Å and in all at 3.17 Å. The spins form alternating (010) layers, 1.6 to 3.2 Å apart.", "This is the lowest state found from 25 collinear starts. The list's distances and energies, per Fe, are from rougher runs with fewer k-points, on one structure close to the final one. With the two compared states relaxed and with the full k-points, this state lies 110 meV per Fe below parallel spins. The list leaves out further states, from −40 up. In the list, the state at 0 is a metal.", "Without a U, the gap in r²SCAN of a compound with moments on an open d shell can be several times too narrow."]}}